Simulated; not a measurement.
{"formula": "MnFe3Si8", "space_group": "P4/mmm", "property": "surface energy and work function", "of": {"face": "(1 0 0)", "terminations": ["Mn (out of MnFe3), with 8 Si at 1.35 Å beneath it as cut", "3 Fe (out of MnFe3), with 8 Si at 1.35 Å beneath it as cut"]}, "method": {"name": "r²SCAN on a slab", "program": "dft"}, "notes": ["The cut shares one plane's atoms unevenly between the two sides, and a face that ends in a whole plane can have very different values.", "The slab's two sides differ, so its energy and stress are their means, and any pair of numbers is in the order of the terminations.", "The slab is bare and stoichiometric. A learned potential (PET-OMat) chose its cut and starting positions, from which r²SCAN relaxed it, with its middle held.", "The remaining notes are on the crystal's structure and ground state.", "r²SCAN puts the magnetic metals Cr, Fe and Co too low in energy beside many of their compounds, so one that has been made can seem unstable, most of all where that element is among its competing phases.", "r²SCAN can give a metal moments that are too large, or that the real one lacks, and can choose the wrong order."], "caution": "Some of these results are doubtful; see the notes after them.", "structure": {"cell": {"a": 2.699, "c": 20.408}, "sites": [["Mn", "1a", 0, 0, 0], ["Fe", "1b", 0, 0, 0.5], ["Fe", "2g", 0, 0, 0.2508], ["Si", "2h", 0.5, 0.5, 0.0681], ["Si", "2h", 0.5, 0.5, 0.1831], ["Si", "2h", 0.5, 0.5, 0.318], ["Si", "2h", 0.5, 0.5, 0.4326]], "relaxed_in": "r²SCAN", "starting_structure": "a calculated one from the Materials Project", "slab": {"atoms": 48, "thickness_A": 10.8, "surface_cell": {"a": 2.7, "b": 20.41, "gamma": 90.0}}}, "values": {"mean_surface_energy_J_per_m2": null, "work_function_eV": null}, "ground_state": {"method": "r²SCAN", "program": "dft", "energy_above_hull_meV_per_atom": 67, "magnetic_order": "ferromagnetic", "kind_of_order_is_decided_in_this_method": false}, "notes_on_the_results": {"notes": ["The slab, or the cell that it's set against, may not have kept the crystal's state of spins and orbitals. So its figures are unreliable, and none is given as a value.", "The cut breaks 21.8 Fe–Si (2.35 to 2.36 Å), 14.5 Si–Si (2.70 Å), 7.3 Mn–Si (2.36 Å), 5.4 Fe–Fe (2.70 Å) and 1.8 Mn–Mn (2.70 Å) bonds per nm², for the two new faces together.", "The remaining notes are on the crystal's structure and ground state.", "The magnetic order is undecided, since the lowest states are too close to rank with confidence."], "on_the_method": {"known_error": "None applies, since it gives no value."}}, "run_times": {"this_property": ["The learned potential PET-OMat, first guess at the structure, which DFT may not use (12 atoms): 8 s on 4 vCPUs (AMD EPYC).", "The learned potential PET-OMat, screening and relaxations of candidate slabs, 4 runs: from 50 s (at most 96 atoms, 1 face) to 4.6 min (at most 96 atoms, 13 faces) on 16 vCPUs (AMD EPYC), summing to 7.8 min.", "r²SCAN relaxation in a fixed cell, 5 runs (spin-polarised, cell with vacuum): from 48 s (12 atoms, 196 k-points, 5 steps) to 13 min (60 atoms, 28 k-points, 11 steps) on 16 vCPUs (Intel Xeon), summing to 26 min.", "r²SCAN single point, 9 runs (spin-polarised): from 18 s to 4.7 min (both of those: 12 atoms, 1,764 k-points) on 16 vCPUs, summing to 23 min.", "Together these used 15 vCPU-hours.", "These runs were for 5 cuts of its faces together."]}}